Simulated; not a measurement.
{"formula": "ZrIBr2", "space_group": "Ama2", "property": "relaxed structure and formation energy", "method": {"name": "r²SCAN+rVV10", "program": "dft", "known_error": "On crystals of molecules or chains in our tests, it missed measured formation enthalpies by 0.07 eV per atom and volumes by 3% on average. Its competing phases and elements may have used any of our builds. Put on one zero, their energies agreed within 0.13 meV per atom in nine of ten, but about one magnetic run in fifty ended in another state."}, "notes": ["A learned potential took the relaxation's first steps, and DFT finished it. No distortion of lower symmetry was looked for, except any that an order of spins or orbitals brings, so the crystal may be unstable against one.", "The values with spin–orbit coupling rest on a further run, with no atom moved and the spins started along c. All the others leave it out.", "The hull is built from a list of measured and predicted phases of these elements, in the same method. Most of those were relaxed by a learned potential and then loosely by DFT, which in a few left the potential's cell as it was.", "In our tests the cohesive energies of 22 transition metals missed by 0.4 eV per atom on average, and a compound carries its elements' errors in proportion.", "A label such as Br1 counts that element's sites, in the structure's order.", "Our list of phases has no other structure of this formula, so none was compared.", "Its gap is called direct or indirect in the zone of the magnetic cell, which is twice as large as the crystal's primitive cell and folds its bands.", "Its two gaps alone don't show whether spin–orbit coupling has inverted the bands.", "r²SCAN+rVV10 can choose the wrong magnetic order, or give one to a crystal that really has none."], "caution": "Some of these results are doubtful; see the notes after them.", "values": {"formation_energy_eV_per_atom": -1.421, "energy_above_hull_meV_per_atom": 7, "cohesive_energy_eV_per_atom": 4.02, "band_gap_eV": 0.06, "gap_is_direct": false, "least_direct_gap_eV": 0.34, "density_g_per_cm3": 4.69, "volume_Å3_per_atom": 33.48, "magnetic_order": "antiferromagnetic", "kind_of_order_is_decided_in_this_method": true, "net_moment_μB_per_formula_unit": 0.0, "formation_energy_with_spin_orbit_eV_per_atom": -1.413, "band_gap_with_spin_orbit_eV": 0.08, "dimensions_of_bonding": 1, "is_polar": true, "nearest_neighbours_Å": {"Zr–Br": 2.7, "Zr–I": 2.9}, "neighbours": {"Zr": "4 Br (2 at 2.70 and 2 at 2.71 Å), 2 I at 2.90 Å and 2 Zr at 3.15 Å [ZrBr₄I₂ octahedron]", "I": "2 Zr at 2.90 Å (66° apart)", "Br1": "2 Zr at 2.71 Å (71° apart)", "Br2": "2 Zr at 2.70 Å (72° apart)"}, "lowest_mixture_of_other_formulas": [{"formula": "ZrBr3", "space_group": "Pmmn", "share_of_atoms": 0.667, "formation_energy_eV_per_atom": -1.587}, {"formula": "ZrI3", "space_group": "Pmmn", "share_of_atoms": 0.333, "formation_energy_eV_per_atom": -1.113, "structure_is_from": "the Materials Project"}], "energy_above_that_mixture_meV_per_atom": 7}, "structure": {"cell": {"a": 6.307, "b": 6.821, "c": 12.45}, "sites": [["Zr", "4a", 0, 0, 0], ["I", "4b", 0.25, 0.1854, 0.1665], ["Br", "4b", 0.25, 0.1621, 0.8464], ["Br", "4b", 0.25, 0.1796, 0.4911]], "relaxed_in": "r²SCAN+rVV10", "before_relaxation": {"source": "a calculated one from the Open Quantum Materials Database", "space_group": "Ama2", "cell": {"a": 6.355, "b": 7.133, "c": 12.79}, "sites": [["Zr", "4a", 0, 0, 0], ["I", "4b", 0.25, 0.1779, 0.1627], ["Br", "4b", 0.25, 0.1526, 0.8485], ["Br", "4b", 0.25, 0.1916, 0.4922]]}}, "notes_on_the_results": {"notes": ["Through its 2 I and 4 Br, Zr shares faces with 2 Zr.", "The strongest bonds, judged by their lengths, form chains, and the shortest contact between those is I–Br at 3.95 Å.", "The formation energy is relative to ω-Zr (lower in r²SCAN+rVV10 than its usual form), solid I₂ and solid Br₂.", "In r²SCAN+rVV10, a gap as narrow as this crystal's is often half the real one, or less."]}, "run_times": {"relaxation_and_ground_state": ["The learned potential PET-MAD, first guess at the structure, which DFT may not use (8 atoms): 10 s on 4 vCPUs (AMD EPYC).", "r²SCAN+rVV10 single point, 6 runs (8 atoms): from 11 s (96 k-points, light settings) to 35 s (128 k-points, spin-polarised, light settings) on 4 vCPUs (Intel Xeon), summing to 2.4 min.", "r²SCAN+rVV10 single point, 8 runs (spin-polarised, light settings): from 9 s (16 atoms, 48 k-points) to 16 s (16 atoms, 64 k-points) on 16 vCPUs (Intel Xeon), summing to 1.7 min.", "r²SCAN+rVV10 relaxation, 4 runs (spin-polarised): from 22 s (8 atoms, 128 k-points, 6 steps) to 72 s (8 atoms, 320 k-points, 5 steps) on 16 vCPUs (Intel Xeon), summing to 3.3 min.", "r²SCAN+rVV10 single point with band energies, 5 runs (16 atoms, spin-polarised): from 23 s (192 k-points, bands at 20 k-points) to 80 s (192 k-points, bands at 149 k-points) on 16 vCPUs, summing to 3.3 min.", "r²SCAN+rVV10+SOC single point with band energies, 2 runs (16 atoms, 60 k-points): 31 s (with a search for the band edges over many further k-points) and 2.2 min (bands at 13 k-points) on 16 vCPUs.", "Together these used 3.1 vCPU-hours."]}}